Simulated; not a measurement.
{"formula": "TlMn3(BO3)4", "space_group": "C2", "property": "effective masses", "method": {"name": "r²SCAN+U without spin–orbit coupling or phonons, as the bare bands' conductivity masses, averaged over each edge's carriers at 300 K", "program": "The DFT code and BoltzTraP2 26.3.1", "known_error": "We have no test on magnets, whose masses depend strongly on the functional and the U."}, "notes": ["A carrier's mass is the harmonic mean over directions.", "The distance to the next band is the least at one k-point, among the states within 0.1 eV of the edge.", "The masses are averaged over magnetic domains.", "A density-of-states mass is that of one band with both spins which would hold as many carriers.", "The moments are held in their order, which a real crystal may have lost at 300 K. Another order, even of nearly the same energy, can halve or double a heavy mass.", "These masses can depend strongly on the U, and with the same U two codes differed by a quarter in one of our tests. Real carriers in such a crystal may hop as small polarons, which are left out.", "Coordinates of k are in the reciprocal axes of the conventional cell.", "The remaining notes are on the crystal's structure and ground state.", "In our tests on oxides, the gap in r²SCAN with a U missed measured ones by 0.5 eV on average, and was about as often too wide as too narrow.", "r²SCAN+U can choose the wrong magnetic order, or give one to a crystal that really has none.", "With a U, an order of the d orbitals can distort a crystal far more than it really does."], "caution": "Some of these results are doubtful; see the notes after them.", "values": {"electron_mass_mₑ": 0.88, "electron_masses_by_direction_mₑ": {"at 9° from c": 0.75, "along b": 0.8, "at 9° from the normal to the bc plane": 1.2}, "electron_density_of_states_mass_mₑ": 0.63, "effective_density_of_conduction_states_at_300_K_per_cm3": 1.3e+19, "conduction_bottom_at": "Γ", "distance_to_the_next_conduction_band_of_its_spin_eV": 0.45, "distance_to_the_conduction_bottom_of_the_other_spin_eV": 0.04, "hole_mass_mₑ": 2.9, "hole_masses_by_direction_mₑ": {"at 19° from c": 1.5, "at 19° from the normal to the bc plane": 5.5, "along b": 5.8}, "hole_density_of_states_mass_mₑ": 2.7, "effective_density_of_valence_states_at_300_K_per_cm3": 1.1e+20, "valence_top_at": "zone-boundary point k = (0, 1, 0.5)", "distance_to_the_next_valence_band_of_its_spin_eV": 0.37, "distance_to_the_valence_top_of_the_other_spin_eV": 0.11}, "structure": {"cell": {"a": 7.264, "b": 9.325, "c": 6.415, "beta": 112.73}, "sites": [["Tl", "2a", 0, 0, 0], ["Mn", "2a", 0, 0.441, 0], ["Mn", "4c", 0.2226, 0.77, 0.5457], ["B", "2b", 0, 0.049, 0.5], ["B", "2b", 0, 0.4887, 0.5], ["B", "4c", 0.2227, 0.7261, 0.0518], ["O", "2b", 0, 0.6384, 0.5], ["O", "2b", 0, 0.9016, 0.5], ["O", "4c", 0.0853, 0.1173, 0.3703], ["O", "4c", 0.086, 0.4209, 0.3726], ["O", "4c", 0.1613, 0.8006, 0.1962], ["O", "4c", 0.197, 0.293, 0.0824], ["O", "4c", 0.2102, 0.5773, 0.0317]], "relaxed_in": "r²SCAN+U (U = 1.7 eV on Mn)", "starting_structure": "a calculated one from the Alexandria database"}, "ground_state": {"method": "r²SCAN+U", "program": "dft", "energy_above_hull_meV_per_atom": 54, "magnetic_order": "ferrimagnetic"}, "notes_on_the_results": {"notes": ["The gap of these bands, 0.78 eV, is well under HSE06's, 1.95, but HSE06 can overstate the gaps of such compounds, so either may be the nearer.", "The remaining notes are on the crystal's structure and ground state.", "The crystal's relaxation began in space group R32 with 20 atoms in the primitive cell, and didn't keep that symmetry.", "Against the structure on which the magnetic orders were first compared, the lowest one's relaxation strains the crystal by up to 5.9% and shifts atoms by up to 0.12 Å."]}, "run_times": {"this_property": ["r²SCAN+U single point with band energies, 5 runs (20 atoms, 216 k-points, spin-polarised): from 72 s (bands at 148 k-points) to 2.2 min (bands at 320 k-points) on 16 vCPUs, summing to 8.4 min.", "BoltzTraP2, band interpolation and Boltzmann transport (20 atoms, 5 bands, 673 irreducible k-points): 14 s on 4 vCPUs (AMD EPYC).", "Together these used 2.3 vCPU-hours."]}}